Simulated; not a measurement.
{"material": "amorphous Zn₇₉Ga₁₃In₈ oxide", "nominal_atomic_percent": {"Ga": 6.18, "In": 3.8, "O": 52.49, "Zn": 37.53}, "how_its_cells_were_made": "The learned potential PET-MAD-S 1.6 cooled 6 melts of about 100 atoms (starting temperature 2200 to 2700 K) at 49 to 59 K/ps, with its pressure corrected to DFT's, to 45% of their starting temperature, and then to 300 K in a few ps. VASP, in r²SCAN+rVV10 without spin, then relaxed each glass's atoms and volume at 0 K. Springs kept the hot anions from pairing. So fast a quench leaves more disorder than a real glass has, and the composition may really crystallise or unmix.", "cell": "Number 1 of 6. One cell's values scatter about the glass's.", "atoms_in_the_cell": {"Ga": 6, "In": 4, "O": 53, "Zn": 38}, "structure": {"method": "A learned potential's quench, last relaxed in r²SCAN+rVV10 by our DFT code.", "cubic_cell_side_angstrom": 10.869, "positions_angstrom": {"Ga": [[0.93, 8.48, 5.57], [0.15, 9.05, 1.65], [8.48, 10.52, 0.09], [8.67, 4.54, 3.98], [5.82, 9.53, 1.28], [8.15, 7.76, 3.05]], "In": [[5.19, 4.21, 7.05], [8.32, 3.73, 7.1], [3.23, 8.16, 3.17], [6.39, 1.75, 0.2]], "O": [[10.5, 7.35, 8.34], [4.62, 9.88, 2.66], [9.67, 4.21, 5.48], [7.9, 0.97, 9.77], [1.18, 5.48, 10.26], [9.94, 4.5, 8.16], [10.09, 4.75, 2.76], [7.85, 9.18, 4.14], [4.94, 2.07, 2.0], [1.11, 8.34, 0.23], [2.17, 3.98, 4.33], [1.9, 6.35, 2.78], [1.53, 9.21, 7.19], [8.21, 9.78, 7.22], [3.0, 7.55, 9.01], [2.57, 7.64, 5.21], [1.62, 2.54, 9.28], [7.12, 3.6, 0.74], [7.06, 0.03, 1.26], [5.12, 7.84, 4.29], [3.91, 2.5, 6.95], [0.16, 1.73, 3.54], [5.53, 7.61, 7.55], [5.06, 5.14, 2.69], [8.62, 1.71, 6.36], [2.24, 3.61, 1.53], [10.62, 7.12, 5.23], [4.39, 5.53, 5.66], [9.97, 10.48, 1.16], [4.05, 4.82, 8.75], [7.71, 6.11, 3.82], [7.8, 3.01, 3.38], [9.83, 7.75, 2.31], [1.73, 0.78, 0.9], [6.73, 3.91, 5.65], [8.74, 5.67, 10.77], [4.85, 10.36, 7.59], [3.01, 0.77, 4.71], [10.48, 10.79, 8.73], [1.49, 5.1, 7.04], [6.08, 6.36, 10.45], [4.49, 1.85, 10.18], [8.31, 8.94, 10.06], [5.05, 9.49, 10.52], [2.56, 10.22, 9.41], [10.86, 10.13, 5.33], [0.82, 1.95, 6.5], [5.86, 0.59, 4.84], [6.81, 7.96, 1.71], [10.29, 2.81, 0.57], [3.67, 7.48, 1.2], [1.4, 9.31, 3.05], [6.77, 3.81, 8.43]], "Zn": [[3.22, 1.96, 1.02], [1.29, 0.17, 3.94], [4.81, 6.73, 9.12], [2.41, 5.58, 5.4], [2.46, 2.53, 5.54], [7.07, 4.75, 10.03], [0.05, 6.46, 3.37], [5.84, 5.89, 4.37], [3.19, 4.74, 2.78], [7.78, 7.34, 0.01], [0.67, 3.4, 7.81], [10.56, 5.87, 6.72], [1.11, 8.43, 9.09], [4.4, 0.11, 9.44], [1.04, 3.61, 10.83], [3.34, 9.14, 7.83], [10.21, 2.22, 5.22], [4.42, 0.85, 3.36], [5.98, 9.58, 4.22], [4.48, 0.78, 6.21], [0.67, 0.12, 7.09], [9.0, 9.77, 5.45], [10.22, 5.86, 9.6], [9.46, 8.94, 8.51], [4.39, 7.48, 6.06], [6.16, 3.55, 2.48], [3.48, 2.92, 8.9], [9.04, 4.11, 1.1], [3.15, 8.89, 10.79], [7.11, 2.04, 4.93], [1.15, 0.64, 9.91], [10.82, 1.3, 1.58], [2.3, 5.73, 8.66], [8.71, 0.73, 8.07], [5.35, 6.49, 1.34], [6.47, 9.23, 7.65], [1.87, 6.54, 0.83], [0.78, 3.52, 2.94]]}}, "density": {"method": "The volume that VASP's r²SCAN+rVV10 gave after the learned potential's quench.", "known_error": "It was 4% from the measured density (root mean square) in 45 oxide glasses and dense films.", "g_per_cm3": 5.44}, "thermal_conductivity": {"method": "Calculated by the harmonic theory of Allen and Feldman, in r²SCAN+rVV10 without spin, by our plane-wave PAW DFT code. That relaxed the cell's atoms again at its volume, to 0.003 eV/Å, and found its force constants by perturbation theory, at 500 eV and Γ. They were interpolated to 4×4×4 wavevectors, with the long-ranged forces of the Born charges. A mode's diffusivity sums its couplings to the others by the heat flux, and we gave that sum's delta function a Gaussian's standard deviation of 0.96 meV, which is four spacings of the lower half of the modes. The modes have Bose–Einstein statistics, and the structure is frozen at every temperature. Anharmonicity, the long free paths of sound waves, any electrons' heat and a film's interfaces are left out.", "known_error": "It usually reads low, and it failed its check on films. For about 55 bulk oxide glasses at room temperature, it gave a median 0.8 of the measured value, and 0.65 to 1.1 for eight in ten. About a quarter of those were measured as diffusivities, which we multiplied by our own heat capacities. For 19 oxide and nitride films the median was 0.8 too, but that range was 0.5 to 1.6, and it predicted the changes between one laboratory's films no better than assuming none. In–Zn and In–Ga–Zn oxides read 0.45 to 0.75, and no oxide of Hf or Zr could be checked. Other temperatures are nearly unchecked, and the cold values can be much lower still, as Si₃N₄'s was at 100 K.", "at_300_k_w_per_m_k": 0.715, "along_x_y_and_z_at_300_k_w_per_m_k": [0.751, 0.703, 0.69], "by_temperature_w_per_m_k": {"100 K": 0.438, "150 K": 0.554, "200 K": 0.629, "250 K": 0.68, "300 K": 0.715, "400 K": 0.756, "500 K": 0.778, "600 K": 0.791}}, "dielectric_response": {"method": "Perturbation theory in r²SCAN+rVV10 by our DFT code, on a shifted 2×2×2 mesh, with the ions' part from the harmonic modes at Γ. One soft mode can dominate that part in a cell.", "known_error": "These weren't themselves checked against measurements. In 356 oxide cells both constants were a median 2% above those of a method in VASP, whose static constant erred by about 25% against measured oxides. That one was 1.6 to 1.8 times too high for five of nine films with much La or Zr, and only 0.4 to 0.6 of the four highest measured constants, those of Nb₂O₅, SrTa₂O₆, LaLuO₃ and a bismuth borate.", "electronic_dielectric_constant": 4.09, "static_dielectric_constant": 11.1, "mean_born_charges_e": {"Ga": 2.86, "In": 3.05, "O": -2.03, "Zn": 2.06}}, "run_times": ["r²SCAN+rVV10 relaxation, perturbation theory with a field and Allen–Feldman sums in our DFT code (101 atoms): 752 s on 16 vCPUs (AMD EPYC)."]}